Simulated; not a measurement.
{"formula": "Ta6VAl", "space_group": "Pm-3", "property": "plasma frequency and Fermi velocity", "method": {"name": "r²SCAN", "program": "The DFT code and BoltzTraP2 26.3.1", "known_error": "In our tests on 28 metals, its plasma frequencies missed the measured ones by 13% in the median and were mostly too high, most of all in the magnets Fe and FeSn, at 1.7 and 2.6 times the measured."}, "notes": ["BoltzTraP2 interpolated the bands from 238 irreducible k-points. The sums over the Fermi surface are at 300 K, without spin–orbit coupling. The plasma frequency is Drude's, unscreened. All electrons are taken to have one mean free path λ, which isn't calculated. Correlations that make electrons heavier are left out.", "These are the figures of the magnetic order that is given, and can change much with that order.", "The remaining notes are on the crystal's structure and ground state.", "r²SCAN can give a metal moments that are too large, or that the real one lacks, and can choose the wrong order."], "structure": {"cell": {"a": 5.17}, "sites": [["Ta", "6f", 0.247, 0, 0.5], ["V", "1a", 0, 0, 0], ["Al", "1b", 0.5, 0.5, 0.5]], "relaxed_in": "r²SCAN", "starting_structure": "a calculated one from the Alexandria database"}, "values": {"plasma_frequency_eV": 3.18, "rms_fermi_velocity_1e5_m_per_s": 2.67, "resistivity_times_mean_free_path_1e-16_ohm_m2": 14.2, "spin_polarisation_of_current_percent": -32}, "ground_state": {"method": "r²SCAN", "program": "dft", "energy_above_hull_meV_per_atom": 57, "magnetic_order": "ferromagnetic"}, "notes_on_the_results": {"notes": ["The mean plasma frequency is 1.85 eV for the majority spin and 2.59 eV for the minority spin, which add in squares. In these sums the two spins have 0.38 and 0.56 states per eV and atom, with root-mean-square velocities of 2.45 and 2.80 × 10⁵ m/s. With one relaxation time, the current's spin polarisation is 32%, in favour of the minority spin."]}, "run_times": {"this_property": ["r²SCAN single point with band energies, 5 runs (8 atoms, 1,024 k-points, spin-polarised): from 11 s (bands at 45 k-points) to 23 s (bands at 320 k-points) on 16 vCPUs (AMD EPYC), summing to 88 s.", "BoltzTraP2, band interpolation and Boltzmann transport, 3 runs (8 atoms, 13 bands): from 4 s (45 irreducible k-points) to 6 s (238 irreducible k-points) on 4 vCPUs (AMD EPYC), summing to 14 s.", "Together these used 24 vCPU-minutes."]}}